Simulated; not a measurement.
{"formula": "LiHfPdIn", "space_group": "F-43m", "property": "effective masses", "method": {"name": "r²SCAN without spin–orbit coupling or phonons, as the bare bands' conductivity masses, averaged over each edge's carriers at 300 K", "program": "The DFT code and BoltzTraP2 26.3.1", "known_error": "In our tests against HSE06 with spin–orbit coupling, r²SCAN's mean masses were 8% off for the electrons of 12 semiconductors and 13% off for the holes of nine, which were mostly too light."}, "notes": ["The distance to the next band is the least at one k-point, among the states within 0.1 eV of the edge.", "Spin–orbit coupling on its heavy atoms can change the masses markedly.", "Coordinates of k are in the reciprocal axes of the conventional cell.", "The remaining notes are on the crystal's structure and ground state.", "In an intermetallic compound, boride, carbide or silicide of a transition metal, the gap in r²SCAN can be too wide as well as too narrow."], "structure": {"cell": {"a": 6.471}, "sites": [["Li", "4a", 0, 0, 0], ["Hf", "4c", 0.25, 0.25, 0.25], ["Pd", "4b", 0.5, 0.5, 0.5], ["In", "4d", 0.75, 0.75, 0.75]], "relaxed_in": "r²SCAN", "starting_structure": "a calculated one from the Open Quantum Materials Database"}, "values": {"electron_mass_mₑ": 0.82, "electron_density_of_states_mass_mₑ": 2.3, "effective_density_of_conduction_states_at_300_K_per_cm3": 9e+19, "conduction_bottom_at": "X", "distance_to_the_next_conduction_band_eV": 1.28, "hole_mass_mₑ": 0.56, "hole_density_of_states_mass_mₑ": 3.0, "effective_density_of_valence_states_at_300_K_per_cm3": 1.3e+20, "valence_top_at": "near k = (0.29, 0.29, 0)", "distance_to_the_next_valence_band_eV": 0.38}, "ground_state": {"method": "r²SCAN", "program": "dft", "energy_above_hull_meV_per_atom": 0, "magnetic_order": "none"}, "run_times": {"this_property": ["r²SCAN single point with band energies, 7 runs (4 atoms, 7×7×7 k-mesh): from 4 s (bands at 1 k-point) to 15 s (bands at 320 k-points) on 4 vCPUs, summing to 66 s.", "BoltzTraP2, band interpolation and Boltzmann transport (4 atoms, 4 bands, 535 irreducible k-points): 36 s on 4 vCPUs (AMD EPYC).", "Together these used 6.8 vCPU-minutes."]}}